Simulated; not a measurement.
{"formula": "NaCa4(BO3)3", "space_group": "Ama2", "property": "elastic stiffness", "method": {"name": "r²SCAN, from the stresses under strains of about 1% with the atoms relaxed, at 0 K", "program": "dft", "known_error": "In our tests of r²SCAN on semiconductors and insulators without moments, the bulk modulus was typically 6% from the measured one (167 crystals), and the shear modulus 4%, mostly too high (57)."}, "notes": ["The constants are the independent ones, in Voigt's notation, with x along a and y in the plane of a and b.", "The first three moduli are a polycrystal's, as Hill's means of Reuss's and Voigt's bounds, and they give the sound speeds and the Debye temperature. The hydrostatic bulk modulus is a single crystal's, in the limit of zero pressure. The minimum conductivity is Cahill's estimate of what vibrations alone would carry in the same solid fully disordered, at high temperature, and isn't the crystal's.", "An elastically stable crystal can still have unstable vibrations.", "The remaining notes are on the crystal's structure and ground state.", "The gap in r²SCAN is typically 20 to 30% too narrow, by our tests."], "values": {"bulk_modulus_GPa": 97.6, "shear_modulus_GPa": 43.4, "young_modulus_GPa": 113, "poisson_ratio": 0.31, "elastically_stable": true, "elastic_constants_GPa": {"C11": 186, "C12": 68.1, "C13": 71.0, "C22": 136, "C23": 53.0, "C33": 185, "C44": 45.6, "C55": 27.9, "C66": 45.2}, "density_g_per_cm3": 3.09, "hydrostatic_bulk_modulus_GPa": 96.1, "bulk_modulus_bounds_GPa": [96.1, 99.1], "shear_modulus_bounds_GPa": [42.0, 44.8], "universal_anisotropy_index": 0.36, "bulk_over_shear_modulus": 2.25, "young_moduli_along_x_y_z_GPa": [140, 107, 151], "linear_compressibilities_along_x_y_z_per_TPa": [2.39, 4.94, 3.08], "longitudinal_sound_speed_km_per_s": 7.09, "transverse_sound_speed_km_per_s": 3.74, "mean_sound_speed_km_per_s": 4.19, "debye_temperature_K": 554, "minimum_lattice_thermal_conductivity_W_per_m_K": 1.6}, "measured": ["Measured: density 3.056 g/cm³ (polycrystal, X-ray density, powder X-ray diffraction)."], "structure": {"cell": {"a": 10.655, "b": 11.205, "c": 6.469}, "sites": [["Na", "4b", 0.25, 0.0727, 0.0051], ["Ca", "4a", 0, 0, 0.4318], ["Ca", "4b", 0.25, 0.3497, 0.205], ["Ca", "8c", 0.0282, 0.2861, 0.5719], ["B", "4a", 0, 0, 0.8558], ["B", "4b", 0.25, 0.1217, 0.4189], ["B", "4b", 0.25, 0.3286, 0.7792], ["O", "4a", 0, 0, 0.0672], ["O", "4b", 0.25, 0.0458, 0.5828], ["O", "4b", 0.25, 0.3602, 0.5744], ["O", "8c", 0.0284, 0.3964, 0.2506], ["O", "8c", 0.1389, 0.161, 0.3255], ["O", "8c", 0.1386, 0.3107, 0.885]], "relaxed_in": "r²SCAN", "starting_structure": "a measured one from the Crystallography Open Database"}, "ground_state": {"method": "r²SCAN", "program": "dft", "energy_above_hull_meV_per_atom": 3, "magnetic_order": "none"}, "run_times": {"this_property": ["r²SCAN relaxation in a fixed cell for the elastic constants, 7 runs (34 atoms, 48 k-points): from 14 s (1 step) to 45 s (6 steps) on 16 vCPUs (AMD EPYC), summing to 3.9 min."]}}